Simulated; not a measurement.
{"formula": "PdAu2Zn5", "space_group": "I4/mmm", "property": "relaxed structure and formation energy", "method": {"name": "r²SCAN", "program": "dft", "known_error": "On alloys and other crystals with few anions or none in our tests, it missed measured formation enthalpies by 0.05 eV per atom and volumes by 1.5% on average. Its competing phases and elements may have used any of our builds. Put on one zero, their energies agreed within 0.13 meV per atom in nine of ten, but about one magnetic run in fifty ended in another state."}, "notes": ["The values with spin–orbit coupling rest on a further run, with no atom moved. All the others leave it out.", "The hull is built from a list of measured and predicted phases of these elements, in the same method. Most of those were relaxed by a learned potential and then loosely by DFT, which in a few left the potential's cell as it was.", "In our tests the cohesive energies of 22 transition metals missed by 0.4 eV per atom on average, and a compound carries its elements' errors in proportion.", "The states at the Fermi level are averaged over about 0.1 eV.", "A label such as Zn1 counts that element's sites, in the structure's order.", "The formation energy is relative to fcc Pd (ferromagnetic in r²SCAN, unlike the real metal; the moments lower that metal by about 10 meV per Pd atom), fcc Au and hcp Zn.", "Our list of phases has no other structure of this formula, so none was compared."], "values": {"formation_energy_eV_per_atom": -0.265, "energy_above_hull_meV_per_atom": 39, "cohesive_energy_eV_per_atom": 2.55, "band_gap_eV": 0.0, "states_at_fermi_level_per_eV_per_atom": 0.21, "unenhanced_sommerfeld_coefficient_mJ_per_K2_per_mol_of_atoms": 0.49, "density_g_per_cm3": 11.6, "volume_Å3_per_atom": 14.8, "magnetic_order": "none", "formation_energy_with_spin_orbit_eV_per_atom": -0.27, "band_gap_with_spin_orbit_eV": 0.0, "states_at_fermi_level_with_spin_orbit_per_eV_per_atom": 0.21, "dimensions_of_bonding": 3, "is_polar": false, "nearest_neighbours_Å": {"Pd–Zn": 2.64, "Zn–Zn": 2.64, "Au–Zn": 2.69}, "neighbours": {"Pd": "12 Zn (8 at 2.64 and 4 at 2.98 Å)", "Au": "8 Zn (4 at 2.69 and 4 at 2.78 Å) and 4 Au at 2.98 Å", "Zn1": "8 Zn at 2.64 Å and 4 Pd at 2.98 Å", "Zn2": "2 Pd at 2.64 Å, 6 Zn (2 at 2.64 and 4 at 2.98 Å) and 4 Au (2 at 2.69 and 2 at 2.78 Å)"}, "shortest_distances_of_other_pairs_Å": {"Pd–Au": 3.27}, "lowest_mixture_of_other_formulas": [{"formula": "PdZn3", "space_group": "I4/mmm", "share_of_atoms": 0.5, "formation_energy_eV_per_atom": -0.376, "structure_is_from": "the Materials Project"}, {"formula": "AuZn", "space_group": "P2_13", "share_of_atoms": 0.5, "formation_energy_eV_per_atom": -0.232, "structure_is_by_analogy": true}], "energy_above_that_mixture_meV_per_atom": 39}, "structure": {"cell": {"a": 4.214, "c": 13.342}, "sites": [["Pd", "2a", 0, 0, 0], ["Au", "4e", 0, 0, 0.2451], ["Zn", "2b", 0, 0, 0.5], ["Zn", "8g", 0, 0.5, 0.1196]], "relaxed_in": "r²SCAN", "before_relaxation": {"source": "a calculated one from the Alexandria database", "space_group": "I4/mmm", "cell": {"a": 4.13, "c": 14.465}, "sites": [["Pd", "2a", 0, 0, 0], ["Au", "4e", 0, 0, 0.2443], ["Zn", "2b", 0, 0, 0.5], ["Zn", "8g", 0, 0.5, 0.1203]]}}, "notes_on_the_results": {"notes": ["DFT reaches this structure both by itself and after a learned potential has taken the relaxation's first steps. No distortion of lower symmetry was looked for, except any that an order of spins or orbitals brings, so the crystal may be unstable against one.", "The AuZn in the mixture lies 10 meV per atom below a measured form, which is in space group Pm-3m (COD 1510322).", "No lower state came from starting with parallel or opposed spins."]}, "run_times": {"relaxation_and_ground_state": ["The learned potential PET-MAD, first guess at the structure, which DFT may not use (8 atoms): 13 s on 4 vCPUs (Intel Xeon).", "r²SCAN single point, 8 runs: from 6 s (8 atoms, 75 k-points, spin-polarised) to 22 s (16 atoms, 144 k-points, spin-polarised, light settings) on 4 vCPUs (AMD EPYC), summing to 92 s.", "r²SCAN single point, 2 runs (16 atoms, 144 k-points, spin-polarised, light settings): 10 to 12 s each on 16 vCPUs (AMD EPYC).", "r²SCAN relaxation, 5 runs (8 atoms): from 7 s (147 k-points, 4 steps) to 39 s (400 k-points, 14 steps) on 4 vCPUs (AMD EPYC), summing to 1.7 min.", "r²SCAN single point with band energies (8 atoms, 400 k-points, bands at 172 k-points): 22 s on 4 vCPUs (AMD EPYC).", "r²SCAN single point with density of states (8 atoms, 147 k-points, 1,176-point k-mesh for the density of states): 15 s on 4 vCPUs (AMD EPYC).", "r²SCAN+SOC single point with density of states (8 atoms, 147 k-points, 1,176-point k-mesh for the density of states): 19 s on 16 vCPUs (AMD EPYC).", "Together these used 27 vCPU-minutes."]}}